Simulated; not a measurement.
{"formula": "InCrSn2Cl8", "space_group": "P-1", "property": "Bader charges", "method": {"name": "r²SCAN+U+rVV10 (U = 1 eV on Cr), with Bader's analysis of the density", "program": "our DFT code", "known_error": "In our tests on over 100 crystals, our DFT code's and VASP's mean charges of an element differed by 0.01 e in the median, and by about 0.3 e at most, in perchlorates, where our DFT code's match a calculation with all the electrons."}, "notes": ["A Bader charge is not an oxidation state: in a salt it's usually smaller, and in an alloy it also counts how the atoms share the space.", "Our own script averages the atoms' charges, and gives any maximum of the density on a bond between two like atoms of a non-metal or metalloid to those atoms.", "The values leave out spin–orbit coupling.", "The remaining notes are on the crystal's structure and ground state.", "In our tests on five chlorides and bromides, the gap in r²SCAN with a U was up to 1.5 eV too narrow.", "r²SCAN+U+rVV10 can choose the wrong magnetic order, or give one to a crystal that really has none."], "caution": "The crystal's structure or ground state is in some doubt; see the notes after the results.", "values": {"mean_charges_e": {"In": 0.84, "Cr": 1.65, "Sn": 1.35, "Cl": -0.65}, "mean_basin_volumes_Å3": {"In": 30.7, "Cr": 9.1, "Sn": 23.7, "Cl": 28.5}}, "structure": {"cell": {"a": 6.346, "b": 6.501, "c": 8.179, "alpha": 89.26, "beta": 70.99, "gamma": 97.8}, "sites": [["In", "1a", 0, 0, 0], ["Cr", "1b", 0, 0, 0.5], ["Sn", "2i", 0.3593, 0.4599, 0.2733], ["Cl", "2i", 0.1013, 0.7115, 0.6142], ["Cl", "2i", 0.21, 0.2179, 0.6351], ["Cl", "2i", 0.2526, 0.5634, 0.0046], ["Cl", "2i", 0.3261, 0.0401, 0.245]], "relaxed_in": "r²SCAN+U+rVV10 (U = 1 eV on Cr)", "starting_structure": "a calculated one from the Alexandria database"}, "ground_state": {"method": "r²SCAN+U+rVV10", "program": "our DFT code", "energy_above_hull_meV_per_atom": 49, "magnetic_order": "ferromagnetic", "kind_of_order_is_decided_in_this_method": false}, "notes_on_the_results": {"notes": ["The remaining notes are on the crystal's structure and ground state.", "The crystal's relaxation moved far from the starting structure.", "The magnetic order is undecided, since the lowest states are too close to rank with confidence.", "The gap depends on the order: in r²SCAN+U+rVV10 and on the same k-points, another state, with opposed spins and no net moment, has a gap that is 0.08 eV wider."]}, "run_times": {"this_property": ["Our DFT code, r²SCAN+U+rVV10 single point with Bader charges (12 atoms, 144 k-points, spin-polarised): 53 s on 16 vCPUs (Intel Xeon)."]}}